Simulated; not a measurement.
{"material": "amorphous Zn₄₉In₃₈Ge₁₃ oxide", "family": "amorphous oxide semiconductors", "design": {"base": "Zn", "second": "In", "second_percent": 38, "third": "Ge", "third_percent": 13, "fourth": null, "fourth_percent": 0}, "nominal_atomic_percent": {"Ge": 5.6, "In": 16.38, "O": 56.9, "Zn": 21.12}, "method": "One cell of this glass, which learned potentials quenched from the melt and DFT then relaxed. One cell's values scatter about the glass's. Springs kept the hot anions from pairing. So fast a quench leaves more disorder than a real glass has, and the composition may really crystallise or unmix. VASP then calculated the cells in r²SCAN+rVV10 at one k-point, without spin. A cell counts as relaxed if no force is over 0.15 eV/Å. A learned potential proposes how the ions follow a strain or a field, and directions in which it slides are pinned. That can leave one cell's modulus a fifth too high. The moduli are Voigt's averages, an upper bound. Neighbours are counted within 1.32 times the cation's usual distance to its three nearest anions, and their means are over the cations. The mean bond length averages each kind of bond's median. The formation energy is from the elements' crystals and molecules, whose runs had their own cutoff and k-meshes, with no correction. The electrons' responses are plain r²SCAN's. ε∞ is from our DFT code, by perturbation theory on a 3×3×3 mesh, with the cells as VASP had relaxed them. The ions' part of κ is VASP's, with Born charges from a finite field at one k-point. The spectrum is VASP's, of independent electrons on a 3×3×3 mesh, with the empty bands raised by HSE06's shift. Tauc's line is fitted where α is 30,000 to 200,000 per cm, and no gap is given where it ends well below the cells' lowest transitions. The index is at 633 nm, from our DFT code's ε∞, with that spectrum's dispersion.", "check_against_measurements": {"summary": "Against measurements on dense films and bulk glasses of oxides and oxynitrides, this method's mean error, and its root-mean-square error in a change, were: density 1% low and 5% (45 cases); Young's modulus 18% low and 21% (29 cases); index 1% high and 3% (34 cases); dielectric constant κ 3% low and 37% (76 cases); Tauc gap 13% low and 23% (31 cases, and 1 with no value). Over amorphous materials of all sorts, they were 1% high and 2% for 50 bond lengths, and 1% high and 13% for 53 coordination numbers. No formation energy or thermal conductivity was compared. Those cases had ε∞ from VASP's finite field at one k-point, so the index and κ with our DFT code's ε∞ haven't been compared with measurements.", "properties": {"density": {"bar": "met", "least_change_taken_as_resolved": "12%"}, "Young's modulus": {"bar": "missed, with an error in a change of 21% (23% among films), against a bar of 11% and 64% for predicting no change", "least_change_taken_as_resolved": "26%"}, "refractive index": {"bar": "missed, with an error in a change of 4.1% among films, against a bar of 3.5% and 19% for predicting no change", "least_change_taken_as_resolved": "7%"}, "dielectric constant κ": {"bar": "missed, with an error in a change of 37% (45% among films), against a bar of 15% and 90% for predicting no change", "least_change_taken_as_resolved": "57%"}, "mean bond length": {"bar": "missed, with an error in a change of 2.7% among films, against a bar of 2% and 22% for predicting no change", "least_change_taken_as_resolved": "4%"}, "mean coordination number": {"bar": "missed, with an error in a change of 13% (15% among films), against a bar of 10% and 69% for predicting no change", "least_change_taken_as_resolved": "17%"}}}, "atoms_in_the_cell": {"Ge": 6, "In": 16, "O": 57, "Zn": 21}, "density_g_per_cm3": 6.034, "youngs_modulus_gpa": 91.616, "mean_coordination": 4.837, "mean_bond_length_angstrom": 2.051, "formation_energy_ev_per_atom": -1.685, "static_dielectric_constant": 14.359, "refractive_index": 2.11, "bulk_modulus_gpa": 98.47, "shear_modulus_gpa": 34.06, "electronic_dielectric_constant": 4.204, "hse06_gap_between_levels_at_gamma_ev": 2.216, "failures": [], "structure_from_the_learned_potential": {"cubic_cell_side_angstrom": 10.819, "positions_angstrom": {"Ge": [[5.382, 6.971, 4.016], [9.272, 2.04, 8.281], [5.524, 7.717, 8.915], [1.571, 6.764, 2.418], [1.684, 6.872, 7.268], [10.487, 9.741, 9.401]], "In": [[1.864, 1.693, 8.963], [10.117, 8.873, 6.193], [4.982, 2.503, 1.079], [7.24, 7.401, 6.209], [7.057, 4.579, 8.98], [9.626, 5.127, 5.996], [4.275, 1.438, 4.158], [10.476, 1.91, 0.779], [6.38, 10.033, 3.139], [3.963, 4.416, 3.279], [2.31, 3.887, 6.444], [2.353, 0.479, 1.943], [9.782, 0.139, 3.518], [7.94, 2.871, 3.524], [7.375, 0.722, 5.959], [8.848, 6.993, 3.274]], "O": [[0.221, 0.174, 1.867], [5.004, 0.684, 2.319], [5.964, 3.505, 2.762], [5.817, 5.857, 5.299], [9.842, 8.52, 8.272], [2.654, 6.927, 1.034], [7.985, 6.362, 1.416], [9.042, 9.029, 2.678], [10.661, 6.597, 2.018], [7.799, 0.586, 3.846], [5.529, 10.8, 5.009], [0.579, 4.194, 5.287], [5.392, 6.033, 9.331], [9.804, 3.489, 7.339], [1.161, 7.845, 5.91], [2.607, 0.193, 3.986], [3.107, 9.719, 0.853], [0.24, 8.74, 10.719], [3.178, 2.615, 2.515], [5.778, 1.132, 10.511], [5.092, 6.073, 2.514], [7.987, 5.829, 7.472], [4.103, 8.147, 3.843], [6.288, 0.191, 7.71], [6.618, 3.871, 0.085], [1.416, 8.396, 3.057], [2.096, 7.858, 8.639], [3.082, 9.786, 6.397], [8.565, 2.085, 1.528], [9.219, 7.114, 5.353], [7.173, 8.207, 9.496], [2.989, 5.791, 6.861], [3.998, 3.341, 5.153], [5.529, 8.083, 7.192], [0.235, 3.878, 1.445], [4.38, 8.821, 9.606], [1.767, 1.738, 0.306], [6.847, 7.971, 4.022], [2.086, 3.835, 8.679], [9.309, 0.958, 6.921], [10.019, 2.226, 3.966], [9.387, 5.16, 9.812], [1.538, 1.929, 6.73], [5.864, 8.958, 1.391], [5.291, 3.582, 8.03], [8.978, 4.836, 3.852], [7.729, 2.483, 8.919], [7.114, 2.795, 5.497], [3.794, 4.035, 0.261], [3.632, 0.68, 8.79], [0.092, 10.401, 5.142], [0.994, 10.551, 8.627], [2.086, 5.339, 3.279], [9.078, 10.795, 9.612], [0.173, 5.966, 7.63], [10.55, 2.316, 9.491], [8.038, 9.38, 6.435]], "Zn": [[0.096, 4.024, 3.417], [4.84, 10.301, 0.036], [0.148, 4.335, 8.837], [4.965, 9.936, 6.673], [10.746, 8.962, 1.763], [7.268, 7.94, 0.606], [7.503, 2.018, 10.806], [2.864, 9.708, 8.335], [9.383, 6.725, 8.714], [5.696, 3.951, 6.111], [2.2, 8.271, 10.524], [10.598, 2.237, 5.816], [3.93, 4.586, 9.21], [6.532, 5.064, 1.546], [1.799, 0.299, 5.797], [2.104, 3.628, 0.949], [5.322, 1.649, 8.603], [7.74, 9.856, 8.425], [2.452, 8.846, 4.716], [9.775, 5.353, 0.819], [4.015, 8.216, 1.812]]}}, "structure_relaxed_by_dft": {"cubic_cell_side_angstrom": 10.785, "positions_angstrom": {"Ge": [[5.345, 6.961, 3.992], [9.254, 2.0, 8.265], [5.607, 7.697, 8.971], [1.558, 6.73, 2.44], [1.678, 6.87, 7.234], [10.454, 9.716, 9.374]], "In": [[1.886, 1.711, 8.932], [10.072, 8.862, 6.136], [4.969, 2.509, 1.077], [7.206, 7.382, 6.173], [7.091, 4.55, 8.986], [9.565, 5.109, 5.983], [4.21, 1.441, 4.18], [10.479, 1.903, 0.762], [6.249, 9.988, 3.147], [3.963, 4.408, 3.304], [2.286, 3.887, 6.419], [2.38, 0.443, 1.929], [9.692, 0.167, 3.397], [7.891, 2.874, 3.5], [7.359, 0.698, 5.93], [8.786, 6.932, 3.242]], "O": [[0.233, 0.139, 1.816], [4.893, 0.679, 2.31], [5.933, 3.504, 2.767], [5.764, 5.83, 5.268], [9.805, 8.532, 8.211], [2.608, 6.845, 1.021], [7.956, 6.332, 1.391], [8.845, 8.938, 2.348], [10.613, 6.536, 2.054], [7.731, 0.541, 3.808], [5.477, 10.776, 5.015], [0.556, 4.185, 5.268], [5.452, 6.005, 9.36], [9.75, 3.464, 7.314], [1.156, 7.863, 5.883], [2.565, 0.177, 3.985], [3.074, 9.628, 0.837], [0.158, 8.63, 10.662], [3.13, 2.64, 2.537], [5.76, 1.113, 10.503], [5.041, 6.081, 2.474], [7.957, 5.82, 7.427], [4.105, 8.175, 3.79], [6.292, 0.204, 7.697], [6.627, 3.807, 0.109], [1.376, 8.373, 3.052], [2.104, 7.821, 8.629], [3.058, 9.752, 6.403], [8.574, 1.996, 1.548], [9.196, 7.101, 5.291], [7.256, 8.213, 9.545], [2.987, 5.793, 6.812], [3.98, 3.333, 5.178], [5.556, 8.066, 7.235], [0.231, 3.873, 1.433], [4.414, 8.786, 9.602], [1.811, 1.737, 0.312], [6.823, 7.946, 4.012], [2.095, 3.851, 8.649], [9.306, 0.915, 6.896], [9.963, 2.217, 3.93], [9.313, 5.151, 9.762], [1.517, 1.924, 6.711], [5.866, 8.926, 1.385], [5.305, 3.59, 8.023], [8.909, 4.801, 3.851], [7.714, 2.451, 8.91], [7.096, 2.765, 5.477], [3.805, 4.053, 0.271], [3.643, 0.696, 8.724], [0.037, 10.375, 5.028], [1.029, 10.521, 8.655], [2.107, 5.354, 3.354], [9.062, 0.02, 9.593], [0.158, 5.966, 7.601], [10.548, 2.32, 9.459], [7.998, 9.357, 6.386]], "Zn": [[0.098, 4.013, 3.4], [4.845, 10.248, 0.065], [0.139, 4.338, 8.801], [4.937, 9.919, 6.707], [10.717, 8.902, 1.753], [7.56, 8.181, 0.769], [7.504, 1.941, 0.009], [2.895, 9.658, 8.356], [9.317, 6.753, 8.701], [5.694, 3.932, 6.112], [2.137, 8.216, 10.506], [10.545, 2.224, 5.778], [3.945, 4.606, 9.183], [6.473, 5.096, 1.479], [1.741, 0.274, 5.799], [2.112, 3.643, 0.959], [5.338, 1.662, 8.591], [7.719, 9.824, 8.403], [2.461, 8.861, 4.675], [9.698, 5.326, 0.815], [4.072, 8.068, 1.694]]}}, "run_times": ["r²SCAN response to a field in our DFT code, 4 runs (95 to 100 atoms): 24 to 36 s each on one H100."]}